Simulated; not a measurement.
{"formula": "GaF3·3H2O", "space_group": "R3m", "property": "refractive index and optical absorption", "method": {"name": "r²SCAN+rVV10 by independent particles, moved to HSE06's gap, without excitons, local fields, phonons or spin–orbit coupling", "program": "dft", "known_error": "In our tests on three crystals of molecules or rare-gas atoms the refractive index was 6 to 9% too high, partly because their relaxed cells are denser than the measured ones."}, "notes": ["The onsets rest on HSE06's gap, which is too narrow in such crystals, and leave out excitons, which lower a real edge and so take back much of that error, or reverse it. In our two tests, that gap lay 0.3 and 0.4 eV above the measured edge of absorption.", "The remaining notes are on the crystal's structure and ground state.", "In a crystal of molecules, the gap in r²SCAN+rVV10 was typically 35 to 45% narrower than by G₀W₀ in our tests."], "values": {"refractive_index_at_long_wavelengths": 1.44, "electronic_permittivity": 2.06, "refractive_index_at_589_nm": 1.44, "refractive_index_at_589_nm_by_polarisation": {"across c": 1.46, "along c": 1.4}, "birefringence_at_long_wavelengths": 0.054, "birefringence_at_589_nm": 0.054, "abbe_number": 100, "onset_of_direct_absorption_at_1_per_μm_eV": 8.0, "onset_above_band_gap_eV": 0.25, "onset_of_direct_absorption_at_10_per_μm_eV": 9.12, "direct_absorption_at_589_nm_per_μm": 0, "efficiency_of_an_ideal_solar_cell_0.5_μm_thick_by_direct_absorption_percent": 0.0}, "structure": {"cell": {"a": 7.169, "c": 7.541}, "sites": [["Ga", "3a", 0, 0, 0], ["O", "9b", 0.1271, 0.8729, 0.1541], ["H", "18c", 0.0583, 0.3435, 0.1646], ["F", "9b", 0.2072, 0.7928, 0.5264]], "relaxed_in": "r²SCAN+rVV10", "starting_structure": "a guess, made by putting other elements into another crystal's structure, and relaxing or resizing it with learned potentials"}, "ground_state": {"method": "r²SCAN+rVV10", "program": "dft", "energy_above_hull_meV_per_atom": 0, "magnetic_order": "none"}, "notes_on_the_results": {"notes": ["Every transition is moved up by 1.48 eV, which makes the least direct gap 7.96 eV, as in HSE06. The band gap in HSE06 is 7.75 eV, and without phonons nothing is absorbed between the two.", "The transition across r²SCAN+rVV10's least direct gap, at Γ, is allowed: its Kane energy 2|p|²/m is 2.02 eV, as a mean over polarisations (0.00 across c and 6.1 along c).", "Some polarisation reaches 1 per μm at 7.96 eV, and at 8.84 eV all of them do, a spread of 0.88 eV. By axis, it is first reached at 8.84 eV across c and 7.96 eV along c.", "Up to 15 eV, the mean ε₂, smoothed by 0.1 eV, has peaks of 0.93 at 11.2 eV and 2.0 at 13.9 eV."]}, "run_times": {"this_property": ["HSE06 single point with band energies (13 atoms, 54 k-points, bands at 2 k-points): 28 s on 16 vCPUs (Intel Xeon).", "r²SCAN+rVV10 single point with independent-particle optics (13 atoms, 175 k-points, 61 bands, k·p interpolation between the k-points): 33 s on 4 vCPUs (Intel Xeon).", "r²SCAN+rVV10 single point with independent-particle optics (13 atoms, 175 k-points, 1 k-point for the optics, 23 empty bands): 20 s on 4 vCPUs (Intel Xeon).", "Together these used 11 vCPU-minutes."]}}